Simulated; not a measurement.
{"formula": "LiPaAt6", "space_group": "C2", "property": "relaxed structure and formation energy", "method": {"name": "r²SCAN+rVV10", "program": "dft", "known_error": "On compounds of Pa to Cm in our tests, with or without rVV10, it missed over 50 measured formation enthalpies by 0.07 to 0.08 eV per atom and 147 volumes by 2.2% on average."}, "notes": ["The values with spin–orbit coupling rest on a further run, with no atom moved. All the others leave it out. With Pa to Cm we haven't tested the coupling's effect on the formation energy against measurement, and it can differ much between functionals and between programs.", "The hull is built from a list of measured and predicted phases of these elements, in the same method. Most of those were relaxed by a learned potential and then loosely by DFT, which in a few left the potential's cell as it was.", "A label such as At1 counts that element's sites, in the structure's order.", "Our list of phases has no other structure of this formula, so none was compared.", "Nearly all the compounds of At from which the hull is built are copies of like elements' compounds, so a missing competing phase is likelier than usual.", "Few compounds of Pa have been made, so a missing competing phase is likelier than usual.", "Spin–orbit coupling, left out unless a result names it, is strong in At. In our r²SCAN tests it raised four astatides' formation energies by 0.2 eV per At atom, lowered KAtF₄'s by as much, and narrowed the astatides' gaps by up to 0.9 eV.", "Its two gaps alone don't show whether spin–orbit coupling has inverted the bands.", "The gap in r²SCAN+rVV10 is typically 20 to 30% too narrow, by our tests.", "With spin–orbit coupling a gap in r²SCAN+rVV10 is usually too narrow, unless the bands are inverted, so it needn't be nearer the real one than the gap without."], "caution": "Some of these results are doubtful; see the notes after them.", "structure": {"cell": {"a": 7.527, "b": 13.028, "c": 7.411, "beta": 108.16}, "sites": [["Li", "2a", 0, 0, 0], ["Pa", "2b", 0, 0.1379, 0.5], ["At", "4c", 0.2382, 0.9703, 0.7521], ["At", "4c", 0.2392, 0.2998, 0.7512], ["At", "4c", 0.2368, 0.6377, 0.7392]], "relaxed_in": "r²SCAN+rVV10", "before_relaxation": {"source": "a guess, made by putting other elements into another crystal's structure, with its cell estimated from like compounds, by learned potentials and a fit to DFT's volumes", "space_group": "C2", "cell": {"a": 7.543, "b": 13.088, "c": 7.35, "beta": 106.5}, "sites": [["Li", "2a", 0, 0, 0], ["Pa", "2b", 0, 0.1047, 0.5], ["At", "4c", 0.1934, 0.9463, 0.757], ["At", "4c", 0.2154, 0.2507, 0.7497], ["At", "4c", 0.2487, 0.6015, 0.7177]]}}, "values": {"formation_energy_eV_per_atom": -0.862, "energy_above_hull_meV_per_atom": 0, "band_gap_eV": 1.2, "gap_is_direct": true, "least_direct_gap_eV": 1.2, "density_g_per_cm3": 7.2, "volume_Å3_per_atom": 43.16, "magnetic_order": "none", "formation_energy_with_spin_orbit_eV_per_atom": -0.787, "band_gap_with_spin_orbit_eV": 0.91, "least_direct_gap_with_spin_orbit_eV": 0.94, "dimensions_of_bonding": 3, "is_polar": true, "nearest_neighbours_Å": {"Li–At": 2.91, "Pa–At": 3.01}, "neighbours": {"Li": "6 At (2 at 2.91, 2 at 2.97 and 2 at 3.44 Å) [LiAt₆ octahedron, uneven bonds, angles 81 to 104°]", "Pa": "6 At (2 at 3.01, 2 at 3.04 and 2 at 3.06 Å) [PaAt₆ octahedron]", "At1": "1 Li at 2.97 Å and 1 Pa at 3.06 Å", "At2": "1 Pa at 3.01 Å and 1 Li at 3.44 Å", "At3": "1 Li at 2.91 Å and 1 Pa at 3.04 Å"}, "lowest_mixture_of_other_formulas": [{"formula": "PaAt5", "space_group": "C2/m", "share_of_atoms": 0.75, "formation_energy_eV_per_atom": -0.76, "structure_is_by_analogy": true}, {"formula": "LiAt", "space_group": "P6_3/mmc", "share_of_atoms": 0.25, "formation_energy_eV_per_atom": -1.147, "structure_is_by_analogy": true}], "energy_above_that_mixture_meV_per_atom": -5}, "notes_on_the_results": {"notes": ["DFT reaches this structure both by itself and after a learned potential has taken the relaxation's first steps. No distortion of lower symmetry was looked for, except any that an order of spins or orbitals brings, so the crystal may be unstable against one.", "The crystal's relaxation moved far from the starting structure.", "The crystal's strongest bonds, judged by their lengths, formed chains before its relaxation, and now form a three-dimensional network. A bond that joins them, Li–At, has shortened from 4.05 to 3.44 Å.", "The formation energy is relative to bcc Li, tetragonal Pa and solid At₂ (a calculated form, as the solid has never been made).", "Astatine and protactinium have no stable isotopes, so this crystal is radioactive.", "No moments survive from a start with parallel spins.", "The band gap is direct, at the zone-boundary point k = (0, 1, 0). The conduction bands are as low at the zone-boundary point k = (0, 1, 0.5), to within 0.01 eV. Here k is in the reciprocal axes of the conventional cell."]}, "run_times": {"relaxation_and_ground_state": ["The learned potential PET-MAD, first guess at the structure, which DFT may not use (8 atoms): 11 s on 4 vCPUs (AMD EPYC).", "r²SCAN+rVV10 single point, 3 runs (8 atoms): from 67 s (3×3×3 k-mesh) to 2.6 min (30 k-points, spin-polarised) on 4 vCPUs (Intel Xeon), summing to 5.6 min.", "r²SCAN+rVV10 relaxation, unconverged (8 atoms, 30 k-points, 31 steps): 22 min on 4 vCPUs (Intel Xeon).", "r²SCAN+rVV10 relaxation, 3 runs (8 atoms, 3×3×3 k-mesh): from 8.3 min (9 steps) to 15 min (21 steps) on 4 vCPUs (Intel Xeon), summing to 34 min.", "r²SCAN+rVV10 relaxation (8 atoms, 5×5×5 k-mesh, 24 steps): 9.8 min on 16 vCPUs (Intel Xeon).", "r²SCAN+rVV10 single point with band energies, 2 runs (8 atoms, 3×3×3 k-mesh): 46 s (bands at 78 k-points) and 48 s (bands at 52 k-points) on 16 vCPUs (Intel Xeon).", "r²SCAN+rVV10+SOC single point with band energies, 2 runs (8 atoms, 3×3×3 k-mesh): 1.9 min (bands at 9 k-points) and 17 min (with a search for the band edges over many further k-points) on 16 vCPUs (Intel Xeon).", "Together these used 12 vCPU-hours."]}}